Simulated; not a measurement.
{"formula": "Hf4Ru12C3", "space_group": "P4/mmm", "property": "Bader charges", "method": {"name": "r²SCAN, with Bader's analysis of the density", "program": "our DFT code", "known_error": "In our tests on over 100 crystals, our DFT code's and VASP's mean charges of an element differed by 0.01 e in the median, and by about 0.3 e at most, in perchlorates, where our DFT code's match a calculation with all the electrons."}, "notes": ["Sites are numbered by element in the order of the structure's list, and are given only where an element's atoms differ by 0.05 e or more.", "A Bader charge is not an oxidation state: in a salt it's usually smaller, and in an alloy it also counts how the atoms share the space.", "Our own script averages the atoms' charges, and gives any maximum of the density on a bond between two like atoms of a non-metal or metalloid to those atoms.", "Electrons between the atoms, as in an electride, count as an atom's unless the density has a maximum there.", "The values leave out spin–orbit coupling."], "caution": "The crystal's structure or ground state is in some doubt; see the notes after the results.", "values": {"mean_charges_e": {"Hf": 1.74, "Ru": -0.33, "C": -1.0}, "charges_of_unlike_sites_e": {"Hf1": 1.77, "Hf2": 1.71, "Ru1": -0.63, "Ru2": -0.25, "Ru3": -0.25, "Ru4": -0.36, "Ru5": -0.25}, "mean_basin_volumes_Å3": {"Hf": 12.3, "Ru": 15.8, "C": 7.4}}, "structure": {"cell": {"a": 4.055, "c": 15.892}, "sites": [["Hf", "2g", 0, 0, 0.1274], ["Hf", "2g", 0, 0, 0.3835], ["Ru", "2e", 0, 0.5, 0.5], ["Ru", "2f", 0, 0.5, 0], ["Ru", "2h", 0.5, 0.5, 0.1274], ["Ru", "2h", 0.5, 0.5, 0.3845], ["Ru", "4i", 0, 0.5, 0.2508], ["C", "1c", 0.5, 0.5, 0], ["C", "2h", 0.5, 0.5, 0.2621]], "relaxed_in": "r²SCAN", "starting_structure": "a calculated one from the Materials Project"}, "ground_state": {"method": "r²SCAN", "program": "our DFT code", "energy_above_hull_meV_per_atom": 64, "magnetic_order": "antiferromagnetic", "kind_of_order_is_decided_in_this_method": false}, "notes_on_the_results": {"notes": ["The remaining notes are on the crystal's structure and ground state.", "The magnetic order is undecided, since the lowest states are too close to rank with confidence. DFT often gives a metal weak moments that the real one lacks, so this one's may not be real."]}, "run_times": {"this_property": ["Our DFT code, r²SCAN single point with Bader charges (38 atoms, 162 k-points, spin-polarised): 3.4 min on 16 vCPUs (Intel Xeon)."]}}